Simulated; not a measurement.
{"formula": "Rb3Cd2Cl2F5", "space_group": "I4/mmm", "property": "elastic stiffness", "method": {"name": "r²SCAN, from the stresses under strains of about 1% with the atoms relaxed, at 0 K", "program": "dft", "known_error": "In our tests of r²SCAN on semiconductors and insulators without moments, the bulk modulus was typically 6% from the measured one (167 crystals), and the shear modulus 4%, mostly too high (57)."}, "notes": ["The constants are the independent ones, in Voigt's notation, with x along a and y in the plane of a and b.", "The first three moduli are a polycrystal's, as Hill's means of Reuss's and Voigt's bounds, and they give the sound speeds and the Debye temperature. The hydrostatic bulk modulus is a single crystal's, in the limit of zero pressure. The minimum conductivity is Cahill's estimate of what vibrations alone would carry in the same solid fully disordered, at high temperature, and isn't the crystal's.", "An elastically stable crystal can still have unstable vibrations.", "The remaining notes are on the crystal's structure and ground state.", "The gap of a halide in r²SCAN is typically 25 to 35% too narrow, by our tests."], "values": {"bulk_modulus_GPa": 36.4, "shear_modulus_GPa": 17.2, "young_modulus_GPa": 44.5, "poisson_ratio": 0.3, "elastically_stable": true, "elastic_constants_GPa": {"C11": 80.5, "C12": 30.8, "C13": 15.1, "C33": 55.1, "C44": 9.4, "C66": 25.7}, "density_g_per_cm3": 4.3, "hydrostatic_bulk_modulus_GPa": 35.3, "bulk_modulus_bounds_GPa": [35.3, 37.6], "shear_modulus_bounds_GPa": [15.1, 19.2], "universal_anisotropy_index": 1.4, "bulk_over_shear_modulus": 2.12, "young_moduli_along_x_y_z_GPa": [67.1, 67.1, 51.0], "linear_compressibilities_along_x_y_z_per_TPa": [7.05, 7.05, 14.3], "longitudinal_sound_speed_km_per_s": 3.71, "transverse_sound_speed_km_per_s": 2.0, "mean_sound_speed_km_per_s": 2.23, "debye_temperature_K": 241, "minimum_lattice_thermal_conductivity_W_per_m_K": 0.57}, "structure": {"cell": {"a": 4.514, "c": 24.503}, "sites": [["Rb", "2a", 0, 0, 0], ["Rb", "4e", 0, 0, 0.1685], ["Cd", "4e", 0, 0, 0.4106], ["Cl", "4e", 0, 0, 0.306], ["F", "2b", 0, 0, 0.5], ["F", "8g", 0, 0.5, 0.0859]], "relaxed_in": "r²SCAN", "starting_structure": "a calculated one from the Alexandria database"}, "ground_state": {"method": "r²SCAN", "program": "dft", "energy_above_hull_meV_per_atom": 1, "magnetic_order": "none"}, "run_times": {"this_property": ["r²SCAN relaxation in a fixed cell for the elastic constants, 4 runs (12 atoms, 100 k-points): from 10 s (4 steps) to 15 s (5 steps) on 16 vCPUs (Intel Xeon), summing to 47 s.", "r²SCAN relaxation in a fixed cell for the elastic constants (12 atoms, 100 k-points, 1 step): 16 s on 4 vCPUs (Intel Xeon).", "Together these used 14 vCPU-minutes."]}}